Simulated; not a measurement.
{"formula": "Ba6Sc2Al4O15", "space_group": "P2/c", "property": "point defect", "of": {"defect": "Si on Al's site", "site": ["Al", "4g", 0.2226, 0.2581, 0.7715]}, "method": {"name": "r²SCAN supercell at one k-point, searched from several starting structures in PBEsol, relaxed in VASP, given its energies by single points in our DFT code, corrected for its size, and set against HSE06's band edges", "program": "VASP 6.6.1 for the supercells' structures, with our DFT code for their energies, our DFT code for the band edges and the permittivity, and pydefect 0.10.1 for the correction", "known_error": "Twenty donors' levels were 0.15 eV from measured ones on average, but the seven deeper than 0.1 eV were 0.4 off and the worst 1.4; formation energies were 0.5 eV off for Schottky and Frenkel pairs, nearly all in halides, and a like calculation of neutral oxygen vacancies was 0.8 eV off. All those tests but the oxygen vacancies' had VASP's energies for the supercells, and not our DFT code's. The cells weren't relaxed again in our DFT code, which would usually change the energies only slightly."}, "notes": ["The remaining notes are on the crystal's structure and ground state.", "The gap in r²SCAN is typically 20 to 30% too narrow, by our tests."], "caution": "Some of these results are doubtful; see the notes after them.", "structure": {"cell": {"a": 7.756, "b": 5.769, "c": 18.067, "beta": 92.02}, "sites": [["Ba", "2e", 0, 0.2347, 0.25], ["Ba", "2f", 0.5, 0.1926, 0.25], ["Ba", "4g", 0.0276, 0.2475, 0.5884], ["Ba", "4g", 0.4987, 0.2533, 0.5806], ["Sc", "4g", 0.2515, 0.2496, 0.4114], ["Al", "4g", 0.2226, 0.2581, 0.7715], ["Al", "4g", 0.2492, 0.2485, 0.0535], ["O", "2e", 0, 0.7205, 0.25], ["O", "4g", 0.0563, 0.2597, 0.1037], ["O", "4g", 0.2366, 0.0038, 0.4965], ["O", "4g", 0.238, 0.4933, 0.9923], ["O", "4g", 0.2444, 0.023, 0.8347], ["O", "4g", 0.2658, 0.4843, 0.3213], ["O", "4g", 0.3174, 0.1839, 0.6902], ["O", "4g", 0.4674, 0.251, 0.0889]], "relaxed_in": "r²SCAN", "starting_structure": "a guess, made by putting other elements into another crystal's structure, and relaxing or resizing it with learned potentials"}, "values": {"host_band_gap_eV": 5.37, "stable_charges": null, "transition_levels": [{"charges": "+1/0", "above_valence_band_eV": null, "below_conduction_band_eV": null}], "formation_energy_with_fermi_level_at_valence_band_top_eV": {"+1": -3.5, "0": null}, "formation_energy_with_fermi_level_in_mid_gap_eV": -0.82, "growth_for_these_energies": {"favours_the_defect": "most", "chemical_potentials_from_elements_at_0_K_eV": {"Si": -0.49, "Al": -0.75}, "in_equilibrium_with": ["solid Ba₇Sc₆Al₂O₁₉ from the Materials Project", "solid BaSi from the Materials Project", "solid BaAl₂O₄ from the Materials Project", "solid Ba₂SiO₄ from the Materials Project"]}}, "ground_state": {"method": "r²SCAN", "program": "our DFT code", "energy_above_hull_meV_per_atom": 0, "magnetic_order": "none"}, "notes_on_the_results": {"notes": ["Charges from +1 to −1 were calculated, in a supercell of 108 atoms whose images lie 9.7 Å apart. There, at one mean-value k-point, away from Γ, VASP relaxed 13 defect structures with PBEsol, and then, with r²SCAN, the best at each charge that the defect held. A relaxation stops, often at its first step in the second functional, once it is predicted to gain under 4 meV more in the first or 8 meV in the second, and that gain is counted. One that runs out of steps may have up to 50 meV left. The size correction (after Kumagai and Oba) uses a static permittivity of 15 to 23 by axis. Of two sites it is on the one that is lowest at a charge of +1, by 0.11 eV in PBEsol. Its other charges were started only there, and on another site its levels may differ.", "Aligned by the mean electrostatic potential, HSE06's valence-band top lies 0.77 eV below r²SCAN's, and its conduction-band bottom 0.29 eV above r²SCAN's, whose gap is 4.32 eV with the supercell's settings. Unless it is said below, a deep level stays put while those edges move, so its depth changes by that edge's shift.", "The formation energies and levels are from single points in our DFT code with r²SCAN, at the same k-point, on the structures that VASP relaxed: the perfect cell's and the defect's at charges of +1, 0 and −1. The elements' energies are our DFT code's too, as the chemical potentials are. The structures, the spins, the orbitals that decide which states count and the trapped electron's binding are VASP's. So are r²SCAN's own gap and band edges above.", "The level (+1/0) isn't settled: at a charge of 0, the search for a trapped electron found only one that has at most a quarter of its orbital on any one atom, and whose depth this method can't give. Such a carrier can still be a small polaron that one atom shares with its neighbours. By r²SCAN or r²SCAN+rVV10, with the self-interaction taken out, most that we examined had over two thirds of their orbital on seven atoms.", "At a charge of +1, it has 4 O at 1.60 to 1.65 Å, where Al had 4 O at 1.72 to 1.78 Å. At a charge of −1, it has 3 O at 1.72 Å, where Al had 4 O at 1.72 to 1.78 Å (of which 1 O is now 2.93 Å away), and one O atom has moved 1.7 Å away from the defect's site.", "These further numbers aren't settled. A state at a charge of 0 isn't counted, since a carrier might trap itself more deeply. If it is counted, then by r²SCAN's own states, at +1, 0 and −1, the metastable (+1/0) lies 0.34 eV below the conduction-band bottom. At a charge of 0 the search for a trapped electron found one that is bound by 0.58 eV, but only 19% of it lies on its leading atom. The distortion that traps the electron costs 1.17 eV, so that its light would peak at 3.62 eV.", "At a charge of −1, but for the move of the conduction-band bottom to HSE06's, electrons are bound hardly more deeply than in the perfect crystal, if at all, and may lie on the host. So that charge isn't counted. Whether a charge more negative than 0 is stable isn't known, since that turns on an energy that this method can't give.", "These numbers aren't settled, and are only for information. The charges that came out stable are +1 and −1. With the Fermi level at the valence-band top, the formation energy came out at 1.84 eV or less at a charge of 0 and 6.19 eV at −1. A bound isn't a run's energy, but that of the next charge with a weakly bound carrier added. Counted from the valence-band top, the runs put the level (+1/−1) at 4.84 eV.", "O₂ is taken as no richer than at 1000 K and 1 bar, and all else is at 0 K. With the Fermi level less than 3.50 eV above the valence-band top its energy is below zero, so it would form until it had pushed the Fermi level back.", "Only the nearest neighbours are listed, so longer bonds may be left out. HSE06 often makes so wide a gap too narrow, by a few tenths of an eV or, in the widest, by over 2 eV, so levels may lie further from one edge or both than is given, and one just inside the true gap may be missed. The edges' error also passes into the formation energies of charged states, and of those with a shallow or localised carrier."]}, "run_times": {"this_property": ["Our DFT code, r²SCAN single point (54 atoms, 12 k-points): 7 s on 16 vCPUs (AMD EPYC).", "Our DFT code, HSE06 single point with band energies (54 atoms, 8 k-points, bands at 1 k-point): 4.2 min on 32 vCPUs (Intel Xeon).", "Our DFT code, r²SCAN single point with band energies (54 atoms, 30 k-points, bands at 4 k-points): 17 s on 16 vCPUs (Intel Xeon).", "Our DFT code, r²SCAN DFPT Γ-point phonons, permittivity and Born charges with their ground state (54 atoms, 12 k-points, further k-points of its own for the field's response): 2.6 min on 16 vCPUs (AMD EPYC).", "pydefect, finite-size charge corrections, 16 runs: 2 to 7 s each on 4 vCPUs (AMD EPYC), summing to 49 s.", "Our DFT code, r²SCAN single point, 4 runs (108 atoms, 1 k-point): from 25 s to 75 s (spin-polarised) on 4 vCPUs, summing to 3.5 min.", "Its runs, timed or not, include those on the perfect crystal, and any on an element, but not those behind its hull of competing phases."]}}